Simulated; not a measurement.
{"formula": "RbYCuBr5", "space_group": "C2/c", "property": "spin–orbit splittings at the band edges", "method": {"name": "r²SCAN with spin–orbit coupling", "program": "dft", "known_error": "In our tests on 11 semiconductors with no atom heavier than tellurium, r²SCAN's split-off energies were typically 5% under the measured ones (in Carrier and Wei, arXiv:cond-mat/0403409), while its gaps are usually too narrow, and its spin splittings have had only one test against measurement (Sakano et al., arXiv:1205.3005)."}, "notes": ["The bands, and so the gap, were made self-consistent with spin–orbit coupling, with no atom moved.", "The crystal has an inversion, which with time reversal keeps every level twofold, so no band's spins are split.", "The remaining notes are on the crystal's structure and ground state.", "r²SCAN binds monovalent Cu in halides too weakly against divalent Cu and the metal, by 0.3 to 0.5 eV for each Cu atom in our tests against measurement. So it makes the real CuCl, CuBr and CuI unstable, and halides with less Cu too stable.", "r²SCAN+rVV10 puts Cu's and Ag's filled d levels too high, so such a compound's gap is typically 1 to 2 eV too narrow, and can close."], "values": {"r²SCAN_gap_without_the_coupling_eV": 2.27, "r²SCAN_gap_with_the_coupling_eV": 2.25, "valence_top_at": "Γ", "conduction_bottom_at": "Γ", "valence_spin_splitting_meV": 0, "valence_spin_splitting_coefficient_α_eV_Å": 0, "conduction_spin_splitting_meV": 0, "conduction_spin_splitting_coefficient_α_eV_Å": 0}, "structure": {"cell": {"a": 9.085, "b": 12.111, "c": 10.22, "beta": 111.43}, "sites": [["Rb", "4e", 0, 0.3642, 0.25], ["Y", "4a", 0, 0, 0], ["Cu", "4e", 0, 0.6875, 0.25], ["Br", "4e", 0, 0.0881, 0.25], ["Br", "8f", 0.1192, 0.2053, 0.6139], ["Br", "8f", 0.1929, 0.4199, 0.9438]], "relaxed_in": "r²SCAN+rVV10", "starting_structure": "a calculated one from the Alexandria database"}, "ground_state": {"method": "r²SCAN+rVV10", "program": "dft", "energy_above_hull_meV_per_atom": 53, "magnetic_order": "none"}, "notes_on_the_results": {"notes": ["Without the coupling, neither edge is a threefold level that lies clear of the other bands, so no split-off energy is given."]}, "run_times": {"this_property": ["r²SCAN single point (16 atoms, 3×3×3 k-mesh): 12 s on 4 vCPUs (Intel Xeon).", "r²SCAN single point (16 atoms, 84 k-points): 24 s on 16 vCPUs (Intel Xeon).", "r²SCAN single point with band energies (16 atoms, 3×3×3 k-mesh, bands at 52 k-points): 15 s on 16 vCPUs (Intel Xeon).", "r²SCAN single point with band energies (16 atoms, 3×3×3 k-mesh, bands at 5 k-points): 20 s on 4 vCPUs (Intel Xeon).", "r²SCAN+SOC single point with band energies (16 atoms, 3×3×3 k-mesh, with a search for the band edges over many further k-points): 37 s on 16 vCPUs (Intel Xeon).", "Together these used 22 vCPU-minutes."]}}